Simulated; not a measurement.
{"material": "amorphous SiO₂/largely crystalline HfO₂ with an oxide layer of 50% P and 50% Y", "family": "dipole layers between amorphous silica and largely crystalline hafnia", "design": {"dopant": "P", "codopant": "Y", "share": 50}, "added_cations_1e14_per_cm2": {"P": 3.63, "Y": 3.63}, "method": "Learned potentials made this structure. NEP89 quenched the two films, and PET-MAD relaxed them, and then, with every mass set to 25 u, melted the middle of the stack at 5000 K, held it at 3200 K for 4.5 ps, cooled it to 1400 K in 9 ps and then to 100 K, and relaxed it. r²SCAN at 500 eV (PAW, Γ point, dipole correction) then relaxed it for up to 12 steps, towards 0.12 eV/Å. Atoms tagged 0 stayed where the potentials put them, and those tagged 2 moved as one body. A threshold shift is the vacuum step of a blank, which is the same stack with a layer of HfO₂, less this stack's. In trials with P alone, no chain of bonds joined the silica to the hafnia in 3 of 16 cells. The shift of such a cell is that of two separate faces with the oxide between them, and not of a bonded gate stack.", "check_against_measurements": "This method missed its check: for six elements, differences between mean shifts were 0.32 V off, where 0.25 was allowed and predicting no change gives 0.44. That supports a large change's direction, and not its size. The other quantities are unchecked. No measured shift was compared for P. Measured with Y alone, in other stacks: −0.14 V for 0.1 nm of its oxide, and −0.22 V for 0.7 nm (Zheng et al., IEEE Transactions on Electron Devices, 2022).", "limits": "There is no silicon channel, gate metal or fixed charge, and the layer was put at the interface by hand. The potentials have no explicit long-range electrostatics. PET-MAD's energies favour large dipoles more than r²SCAN's do, so it probably exaggerates differences between layers. The slab's free faces can set its gap.", "note": "This is one small glass. Its step scatters by about 0.8 V from glass to glass, so only the mean of many is a prediction. A state's shares are as the DFT code divides it among the atoms, and another division would give other shares.", "caution": "Some of these results are doubtful; see the notes after them.", "zero_of_the_shifts": "The blank only adds HfO₂ to HfO₂, which should shift nothing, yet its vacuum step lies 0.26 ± 0.05 V from that of the stack with no layer, for an unknown cause. So the zero of these shifts is unsure by about that much, and those from the blank were mostly more negative than the measured ones.", "threshold_shift_of_all_cells_V": {"mean": -0.352, "standard_error": 0.103, "cells": 126, "mean_from_the_stack_with_no_layer": -0.091}, "r2SCAN": {"vacuum_step_hafnia_less_silica_eV": -1.292, "slab_gap_eV": 4.194, "highest_filled_state_shares": {"O": 0.95, "Si": 0.03, "Hf": 0.01, "Y": 0.01, "P": 0.0}, "lowest_empty_state_shares": {"O": 0.39, "Si": 0.0, "Hf": 0.6, "Y": 0.0, "P": 0.0}, "threshold_shift_V": -0.301, "largest_force_left_eV_per_angstrom": 0.032, "dopants": {"P": {"effective_coordination_number": 3.91, "oxygen_bond_angstrom": 1.541, "share_of_its_oxygens_on_Si": 0.0, "share_of_its_oxygens_on_Hf": 0.53}, "Y": {"effective_coordination_number": 5.04, "oxygen_bond_angstrom": 2.243, "share_of_its_oxygens_on_Si": 0.16, "share_of_its_oxygens_on_Hf": 0.53}}, "Si_O_Si_bridges": 47, "oxygens_on_one_Si": 2, "O_O_bonds": 0}, "structure_from_the_learned_potentials": {"cell_angstrom": [10.5, 10.5, 30.0], "elements": "O O O Si O O Si O O Si Si Si O O Si Si O Si O Si O Si Si Si O O Si O Si O O O Si Si O O Si O O Si O O Si O O O O O O O O O O Si O Si Si O O Si O O O O O O O O Si O O O O O O O Hf Hf Hf Hf Hf Hf O Hf O Hf O O O O Hf O Hf O O O Hf O O Hf O O O O O O Hf Hf O O O O Hf Hf O O O O O O O O O O Hf O O O O O Hf Hf Hf Hf O Hf O Hf O O O O O Hf O O O Y O P Y O O O O O O O O P O Y O O Y P P O", "tags": "100100001000001110111101111100100010100001000010111100110001100001110101211222212111111212221122221122111111212121212111212221212211222212121221111111111111111111111111", "positions_angstrom": [[9.693, 9.567, 13.66], [1.394, 6.51, 7.525], [8.62, 4.161, 5.268], [0.399, 6.549, 11.12], [8.257, 10.079, 8.807], [5.277, 7.773, 5.739], [3.845, 8.242, 6.307], [9.301, 0.424, 6.706], [5.06, 8.393, 10.223], [4.896, 7.31, 9.018], [1.675, 0.043, 8.893], [8.517, 4.153, 8.396], [9.757, 8.275, 7.439], [2.667, 0.768, 7.856], [8.418, 9.992, 10.459], [7.019, 2.27, 11.155], [5.664, 2.328, 12.06], [6.628, 7.547, 6.593], [4.234, 5.988, 9.71], [2.702, 0.219, 11.913], [4.035, 2.252, 10.003], [7.417, 7.564, 12.298], [4.367, 3.67, 6.31], [4.63, 8.325, 11.776], [9.959, 10.008, 10.999], [9.769, 5.534, 11.706], [8.291, 5.001, 11.284], [0.554, 7.836, 12.092], [2.022, 5.938, 6.142], [6.277, 7.185, 8.16], [7.869, 8.589, 11.101], [3.202, 4.806, 6.176], [3.911, 0.792, 6.846], [8.727, 9.536, 7.357], [6.538, 2.591, 9.621], [3.847, 7.892, 7.911], [0.115, 9.384, 12.376], [3.892, 2.138, 5.888], [4.679, 3.568, 7.9], [0.535, 7.675, 8.245], [0.061, 2.708, 6.436], [8.0, 3.45, 11.703], [7.195, 4.681, 5.938], [7.486, 8.92, 6.525], [1.434, 8.998, 8.489], [0.747, 5.16, 5.426], [8.235, 7.311, 13.604], [3.81, 9.864, 6.065], [10.495, 7.09, 9.651], [7.655, 0.778, 11.127], [5.946, 8.273, 12.755], [1.443, 10.234, 12.747], [7.202, 4.192, 7.476], [10.064, 4.243, 6.087], [7.13, 6.087, 11.646], [3.409, 5.712, 11.104], [5.148, 2.332, 8.828], [7.341, 6.294, 5.877], [0.371, 0.977, 8.692], [4.163, 2.698, 11.56], [2.341, 0.063, 10.354], [2.702, 7.331, 5.553], [9.688, 4.899, 7.538], [8.979, 2.593, 8.512], [5.714, 4.137, 5.46], [1.802, 5.736, 10.971], [3.842, 4.28, 11.721], [8.276, 5.002, 9.687], [9.943, 1.676, 7.56], [3.776, 6.987, 12.063], [5.21, 1.019, 7.841], [3.975, 9.723, 12.277], [9.987, 0.834, 24.732], [2.84, 7.367, 20.325], [10.236, 2.037, 20.718], [1.238, 3.227, 22.716], [2.99, 4.645, 23.198], [1.237, 1.982, 24.304], [8.243, 7.227, 24.308], [1.21, 3.484, 20.602], [6.49, 4.646, 23.197], [8.448, 3.285, 20.616], [7.476, 9.12, 15.461], [8.24, 8.185, 20.442], [9.855, 4.286, 16.827], [9.439, 9.43, 15.587], [2.678, 2.208, 19.879], [8.249, 8.476, 22.725], [3.067, 5.765, 16.766], [1.239, 5.755, 22.917], [9.99, 9.891, 23.21], [1.241, 8.476, 22.724], [3.179, 0.327, 19.346], [2.964, 4.415, 21.118], [9.993, 8.523, 24.687], [2.989, 8.525, 24.68], [8.239, 1.98, 24.302], [2.987, 3.277, 24.673], [4.868, 4.141, 18.897], [4.004, 7.356, 17.167], [9.988, 3.276, 24.678], [4.738, 0.506, 22.914], [9.872, 9.689, 21.098], [6.466, 4.132, 20.984], [6.544, 9.54, 20.954], [8.297, 4.533, 19.126], [4.539, 3.199, 20.57], [6.505, 5.545, 19.259], [4.741, 5.759, 22.909], [1.195, 10.084, 19.302], [6.486, 3.276, 24.668], [4.986, 6.885, 18.815], [2.987, 9.893, 23.207], [6.517, 0.173, 19.202], [2.994, 6.082, 24.726], [5.026, 1.361, 19.921], [8.241, 0.503, 22.918], [10.04, 4.542, 21.126], [8.356, 9.662, 18.971], [3.077, 9.772, 21.097], [2.988, 0.836, 24.729], [10.195, 7.339, 20.01], [1.236, 0.504, 22.919], [4.736, 3.233, 22.714], [6.488, 9.894, 23.206], [7.898, 1.571, 19.733], [6.49, 6.083, 24.725], [6.623, 5.21, 17.07], [8.244, 3.227, 22.716], [8.241, 5.756, 22.914], [9.845, 0.544, 19.445], [4.725, 8.089, 20.534], [4.737, 1.982, 24.298], [4.742, 7.229, 24.304], [9.989, 6.081, 24.73], [9.99, 4.642, 23.202], [4.749, 9.472, 18.968], [1.24, 7.228, 24.309], [2.573, 8.764, 17.234], [6.492, 8.525, 24.678], [6.478, 6.947, 20.851], [4.74, 8.481, 22.722], [6.486, 0.836, 24.727], [1.244, 8.474, 20.619], [3.121, 1.726, 12.331], [7.857, 7.047, 18.756], [2.888, 0.719, 17.352], [9.74, 6.099, 18.163], [1.513, 3.012, 16.48], [7.302, 1.335, 16.109], [3.422, 3.778, 17.185], [10.317, 2.028, 18.055], [0.992, 4.182, 18.649], [7.072, 4.783, 14.731], [6.414, 0.733, 17.232], [8.73, 0.808, 16.211], [3.399, 10.035, 15.23], [7.424, 2.892, 16.43], [5.096, 3.567, 15.845], [6.503, 4.121, 15.95], [0.934, 10.166, 16.027], [5.538, 9.67, 14.674], [9.494, 7.574, 16.432], [5.278, 7.714, 15.743], [7.465, 6.921, 15.585], [2.409, 10.079, 16.389], [0.359, 3.318, 17.408], [6.596, 1.133, 14.79]]}, "structure_after_r2SCAN": {"cell_angstrom": [10.5, 10.5, 30.0], "elements": "O O O Si O O Si O O Si Si Si O O Si Si O Si O Si O Si Si Si O O Si O Si O O O Si Si O O Si O O Si O O Si O O O O O O O O O O Si O Si Si O O Si O O O O O O O O Si O O O O O O O Hf Hf Hf Hf Hf Hf O Hf O Hf O O O O Hf O Hf O O O Hf O O Hf O O O O O O Hf Hf O O O O Hf Hf O O O O O O O O O O Hf O O O O O Hf Hf Hf Hf O Hf O Hf O O O O O Hf O O O Y O P Y O O O O O O O O P O Y O O Y P P O", "tags": "100100001000001110111101111100100010100001000010111100110001100001110101211222212111111212221122221122111111212121212111212221212211222212121221111111111111111111111111", "positions_angstrom": [[9.633, 9.719, 13.6], [1.394, 6.51, 7.525], [8.62, 4.161, 5.268], [0.391, 6.566, 11.13], [8.257, 10.079, 8.807], [5.277, 7.773, 5.739], [3.845, 8.242, 6.307], [9.301, 0.424, 6.706], [5.037, 8.402, 10.224], [4.896, 7.31, 9.018], [1.675, 0.043, 8.893], [8.517, 4.153, 8.396], [9.757, 8.275, 7.439], [2.667, 0.768, 7.856], [8.426, 10.008, 10.451], [7.022, 2.283, 11.144], [5.658, 2.3, 12.038], [6.628, 7.547, 6.593], [4.237, 5.99, 9.717], [2.686, 0.219, 11.906], [4.028, 2.254, 9.994], [7.416, 7.612, 12.306], [4.367, 3.67, 6.31], [4.634, 8.316, 11.784], [9.977, 10.014, 10.955], [9.772, 5.531, 11.699], [8.286, 5.025, 11.284], [0.497, 7.855, 12.108], [2.022, 5.938, 6.142], [6.277, 7.185, 8.16], [7.862, 8.62, 11.093], [3.202, 4.806, 6.176], [3.911, 0.792, 6.846], [8.727, 9.536, 7.357], [6.538, 2.598, 9.613], [3.847, 7.892, 7.911], [0.083, 9.415, 12.365], [3.892, 2.138, 5.888], [4.679, 3.568, 7.9], [0.535, 7.675, 8.245], [0.061, 2.708, 6.436], [7.973, 3.478, 11.709], [7.195, 4.681, 5.938], [7.486, 8.92, 6.525], [1.434, 8.998, 8.489], [0.747, 5.16, 5.426], [8.242, 7.413, 13.615], [3.81, 9.864, 6.065], [10.497, 7.09, 9.651], [7.68, 0.803, 11.124], [5.938, 8.293, 12.756], [1.434, 10.227, 12.736], [7.202, 4.192, 7.476], [10.064, 4.243, 6.087], [7.15, 6.13, 11.65], [3.407, 5.716, 11.11], [5.148, 2.332, 8.828], [7.341, 6.294, 5.877], [0.371, 0.977, 8.692], [4.159, 2.697, 11.549], [2.358, 0.051, 10.348], [2.702, 7.331, 5.553], [9.688, 4.899, 7.538], [8.979, 2.593, 8.512], [5.714, 4.137, 5.46], [1.802, 5.768, 10.982], [3.835, 4.275, 11.714], [8.265, 5.001, 9.686], [9.943, 1.676, 7.56], [3.777, 6.986, 12.074], [5.21, 1.019, 7.841], [3.961, 9.72, 12.3], [9.736, 1.478, 24.769], [2.596, 8.031, 20.417], [10.015, 2.68, 20.713], [0.987, 3.871, 22.754], [2.739, 5.288, 23.235], [0.987, 2.626, 24.341], [7.992, 7.87, 24.344], [0.95, 4.128, 20.62], [6.239, 5.29, 23.234], [8.2, 3.926, 20.663], [7.259, 9.526, 15.156], [7.989, 8.814, 20.482], [9.508, 4.93, 16.809], [9.194, 9.887, 15.494], [2.441, 2.953, 19.676], [7.998, 9.12, 22.762], [2.814, 6.272, 16.896], [0.988, 6.399, 22.954], [9.739, 10.535, 23.247], [0.99, 9.12, 22.761], [2.915, 0.989, 19.35], [2.703, 5.028, 21.161], [9.742, 9.167, 24.724], [2.738, 9.169, 24.717], [7.988, 2.624, 24.339], [2.736, 3.921, 24.71], [4.61, 4.825, 18.96], [3.742, 7.886, 17.17], [9.737, 3.92, 24.715], [4.487, 1.15, 22.951], [9.622, 10.339, 21.14], [6.215, 4.776, 21.026], [6.283, 10.171, 21.006], [8.037, 5.162, 19.178], [4.298, 3.86, 20.606], [6.243, 6.175, 19.295], [4.49, 6.403, 22.946], [0.921, 10.744, 19.322], [6.236, 3.92, 24.705], [4.748, 7.55, 18.831], [2.736, 10.537, 23.244], [6.25, 0.823, 19.283], [2.743, 6.726, 24.763], [4.744, 2.015, 19.977], [7.99, 1.147, 22.955], [9.801, 5.189, 21.159], [8.083, 10.294, 19.025], [2.783, 10.479, 21.123], [2.738, 1.48, 24.766], [9.95, 8.0, 20.036], [0.986, 1.148, 22.956], [4.485, 3.877, 22.751], [6.238, 10.538, 23.243], [7.629, 2.191, 19.859], [6.24, 6.727, 24.762], [6.424, 5.698, 17.096], [7.994, 3.871, 22.753], [7.99, 6.4, 22.951], [9.567, 1.17, 19.472], [4.482, 8.738, 20.566], [4.486, 2.626, 24.335], [4.491, 7.873, 24.341], [9.739, 6.725, 24.767], [9.74, 5.286, 23.239], [4.482, 10.141, 19.022], [0.99, 7.872, 24.346], [2.275, 9.258, 17.297], [6.241, 9.169, 24.715], [6.215, 7.579, 20.896], [4.489, 9.125, 22.759], [6.236, 1.48, 24.764], [0.99, 9.142, 20.653], [3.125, 1.718, 12.331], [7.604, 7.675, 18.812], [2.601, 1.219, 17.331], [9.464, 6.721, 18.207], [1.144, 3.586, 16.53], [6.988, 1.821, 16.072], [3.045, 4.266, 17.358], [9.865, 2.653, 18.029], [0.59, 4.783, 18.667], [6.506, 5.286, 14.709], [6.232, 1.314, 17.317], [8.41, 1.265, 16.044], [3.155, 10.428, 15.269], [7.166, 3.39, 16.27], [4.768, 4.005, 16.1], [6.148, 4.612, 16.0], [0.675, 10.636, 16.003], [5.257, 10.031, 14.535], [9.188, 8.132, 16.458], [5.049, 8.191, 15.755], [7.218, 7.348, 15.51], [2.141, 10.543, 16.403], [-0.032, 3.932, 17.409], [6.148, 1.534, 14.851]]}, "notes_on_the_results": {"known_limit": "The melt's height was fixed by an assumed volume for each oxide, mostly near its crystal's, so the added thickness largely repeats that input, and says little about which volumes suit a glass. Also, the blank's own HfO₂ opens about two Si–O–Si bridges a cell, and leaves about four more oxygens on one Si, so a gain in bridges against the blank needn't mean that a layer makes any. "}, "run_times": ["melt and quench of 2 cells with the learned potential PET-MAD, 64 runs (168 atoms): 2,067 to 4,628 s each on 4 vCPUs (AMD EPYC, Intel Xeon).", "r²SCAN relaxation, 128 runs (168 atoms): 126 to 1,154 s each on 16 vCPUs (AMD EPYC, Intel Xeon).", "HSE06 single point, 4 runs (168 atoms): 426 to 1,003 s each on 16 vCPUs (AMD EPYC, Intel Xeon)."]}